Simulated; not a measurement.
{"formula": "SbO(AsO4)", "space_group": "P2_12_12_1", "property": "point defect", "of": {"defect": "Si on As's site"}, "method": {"name": "r²SCAN supercell at one k-point, searched from several starting structures in PBEsol, corrected for its size, and set against HSE06's band edges", "program": "VASP 6.6.1, with our DFT code for the band edges and the permittivity, and pydefect 0.10.1 for the correction", "known_error": "Twenty-four acceptors' levels were 0.26 eV from measured ones on average, and mostly too deep, and localised holes were up to 0.8 eV too deep; formation energies were 0.5 eV off for Schottky and Frenkel pairs, nearly all in halides, and a like calculation of neutral oxygen vacancies was 0.8 eV off."}, "notes": ["Charges from +1 to −1 were calculated, in a supercell of 56 atoms whose images lie 9.8 Å apart. There, at one mean-value k-point, away from Γ, VASP relaxed eleven defect structures with PBEsol, and then, with r²SCAN, the best at each charge that the defect held. A relaxation stops, often at its first step in the second functional, once it is predicted to gain under 4 meV more in the first or 8 meV in the second, and that gain is counted. One that runs out of steps may have up to 50 meV left. The size correction (after Kumagai and Oba) uses a static permittivity of 6.5 to 8.4 by axis.", "The remaining notes are on the crystal's structure and ground state.", "The gap in r²SCAN is typically 20 to 30% too narrow, by our tests."], "caution": "Some of these results are doubtful; see the notes after them.", "structure": {"cell": {"a": 4.923, "b": 8.789, "c": 9.215}, "sites": [["Sb", "4a", 0.1171, 0.152, 0.3972], ["As", "4a", 0.1069, 0.5291, 0.7879], ["O", "4a", 0.0503, 0.5011, 0.9675], ["O", "4a", 0.0797, 0.8243, 0.0283], ["O", "4a", 0.1778, 0.6123, 0.2454], ["O", "4a", 0.1869, 0.0201, 0.8061], ["O", "4a", 0.2226, 0.706, 0.7494]], "relaxed_in": "r²SCAN", "starting_structure": "a calculated one from the Materials Project"}, "values": {"host_band_gap_eV": 3.97, "stable_charges": [0, -1], "further_charges_may_be_stable": true, "transition_levels": [{"charges": "0/-1", "above_valence_band_eV": 1.53, "below_conduction_band_eV": 2.44, "kind": "hole localised at the defect"}], "formation_energy_with_fermi_level_at_valence_band_top_eV": {"0": 1.91, "-1": 3.44}, "formation_energy_with_fermi_level_in_mid_gap_eV": 1.45, "growth_for_these_energies": {"favours_the_defect": "most", "chemical_potentials_from_elements_at_0_K_eV": {"Si": -6.86, "As": -1.93}, "in_equilibrium_with": ["O₂ gas at 1000 K and 1 bar", "solid SbO₂ from the Materials Project", "solid SiO₂ from the Materials Project"]}, "unpaired_electrons": {"0": 1, "-1": 0}, "capture_of_a_carrier": {"charge_before": 0, "captures": "electron", "zero_phonon_line_eV": 2.44, "relaxation_energy_eV": 1.33, "mean_phonon_energy_meV": 68, "huang_rhys_factor": 19.4, "classical_barrier_to_nonradiative_capture_eV": 0.23, "emission_peak_if_radiative_eV": 1.11, "emission_width_at_300_K_eV": 0.76}}, "ground_state": {"method": "r²SCAN", "program": "our DFT code", "energy_above_hull_meV_per_atom": 0, "magnetic_order": "none"}, "notes_on_the_results": {"notes": ["Aligned by the mean electrostatic potential, HSE06's valence-band top lies 0.89 eV below r²SCAN's, and its conduction-band bottom 0.34 eV above r²SCAN's, whose gap is 2.74 eV with the supercell's settings. These values leave out spin–orbit coupling, which hardly changes the ground state's gap. Unless it is said below, a deep level stays put while those edges move, so its depth changes by that edge's shift.", "At the level (0/−1) the hole is localised on a single O (one with 1 Sb and 1 Si neighbours). Its energy is taken from the orbital that it empties, in the distorted cell with that orbital filled, since r²SCAN would spread it out, and moves with the valence-band top from r²SCAN to HSE06. It isn't known whether the defect can turn positive, since no starting structure put a second hole into the first one's distortion.", "At a charge of −1, it has 4 O at 1.63 Å, where As had 4 O at 1.69 Å. At a charge of 0 the defect has the localised hole. 76% of its orbital is on one O, with 10% on another O nearby. The first O's bond to Si, of 1.64 Å, lengthens by 0.09 Å, and its bond to Sb, of 1.93 Å, lengthens by 0.15 Å.", "At a charge of 0 the defect can capture an electron from the conduction-band bottom, which frees 2.44 eV. The atoms then move, by 2.4 amu^½ Å in mass-weighted distance, and give 1.33 eV to phonons, so the emission peaks at 1.11 eV. Of that relaxation, 0.43 eV is the correction for the cell's size, mostly for the ions' polarisation beyond it. The motion and its forces are only those within the cell. By the forces that set off that motion, the phonons' mean energy is 68 meV, and so the Huang–Rhys factor is 19. That makes the band 0.71 eV wide at half its height in the cold, and 0.76 eV at 300 K. The two states' parabolas cross 0.23 eV up, which is the classical barrier to capture without light. Any error in HSE06's gap passes into these energies. Stiff modes rule the phonons' mean energy, so the Huang–Rhys factor is a lower bound. In our tests in GaN, this method's emission peaks were 0.15 to 0.9 eV too low.", "By this method a hole also traps itself in the perfect crystal, by 0.86 eV, so no more than the rest of its depth binds it to the defect.", "With the Fermi level at the valence-band top, the formation energy is 2.94 eV at a charge of +1. By these runs that charge is never stable, and in a larger cell the defect may not keep it.", "O₂ is taken as no richer than at 1000 K and 1 bar, and all else is at 0 K. With the Fermi level less than 0.53 eV below the conduction-band bottom its energy is below zero, so it would form until it had pushed the Fermi level back.", "Only the nearest neighbours are listed, so longer bonds may be left out. HSE06 often makes so wide a gap too narrow, by a few tenths of an eV or, in the widest, by over 2 eV, so levels may lie further from one edge or both than is given, and one just inside the true gap may be missed. The edges' error also passes into the formation energies of charged states, and of those with a shallow or localised carrier.", "The remaining notes are on the crystal's structure and ground state.", "Only estimates put some other structures of this formula higher, so one may still be lower. They rest partly on a stored DFT result in our DFT code's r²SCAN+rVV10, shifted by a fit to the scale of our DFT code's r²SCAN, and partly on a structure that a learned potential relaxed, and DFT didn't."]}, "run_times": {"this_property": ["Our DFT code, r²SCAN single point (28 atoms, 24 k-points): 16 s on 4 vCPUs (AMD EPYC).", "Our DFT code, HSE06 single point with band energies (28 atoms, 45 k-points, bands at 1 k-point): 3.5 min on 16 vCPUs (AMD EPYC).", "Our DFT code, r²SCAN single point with band energies (28 atoms, 54 k-points, bands at 4 k-points): 37 s on 4 vCPUs (AMD EPYC).", "Our DFT code, r²SCAN DFPT Γ-point phonons, permittivity and Born charges with their ground state (28 atoms, 54 k-points, further k-points of its own for the field's response): 2.5 min on 16 vCPUs (AMD EPYC).", "pydefect, finite-size charge corrections, 18 runs: 2 to 4 s each on 4 vCPUs (AMD EPYC), summing to 54 s.", "Its runs, timed or not, include those on the perfect crystal, and any on an element, but not those behind its hull of competing phases."]}}